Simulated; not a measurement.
{"formula": "Sc5Sn3", "space_group": "P6_3/mcm", "property": "thermal expansion", "method": {"name": "the quasi-harmonic approximation to first order (Grüneisen's relation), by finite displacements in r²SCAN", "program": "The DFT code for the forces and stresses, with our own scripts for the phonons and their sums", "known_error": "In our test of r²SCAN on 24 metals, mostly elements, the mean coefficient near 300 K was typically 10% from the measured one, and nine in ten were within 27%, while along an axis r²SCAN and PBEsol differed by up to 7 × 10⁻⁶/K in seven metals, and by 17 in a layered one."}, "notes": ["The phonons are frozen waves at 2 special wavevectors, in supercells of up to 32 atoms, with the crystal pulled and pushed by up to 0.8%.", "The modes and the stiffness are kept as at 0 K, so above 300 K a real crystal's coefficient usually rises further than these do.", "The full quasi-harmonic approximation, which lets the crystal soften as it swells, is no surer than the first order. Here the full approximation takes each frequency as a straight line in the strain. In our test on seven cubic crystals, a fifth to a third of its rise over the first-order value came from that simplification.", "In our test, a finer set of wavevectors typically moved the Grüneisen parameter of a group of modes by under 0.1, but by up to 0.4, and its mean frequency by up to 6%.", "The listed modes are at the volume of 0 K, and their Grüneisen parameters are for pressure from all sides. A single mode's is less sure than a group's, above all at a low frequency.", "In a metal the axes are much less sure than their mean.", "Left out are defects, melting and other changes of phase, and any anharmonicity beyond the modes' shift with strain.", "A mean coefficient is over the directions, and at one temperature unless a range is named. The bulk moduli are Reuss's bound. Those at 0 and 300 K are the static lattice's at those temperatures' volumes, so they have only the softening that comes from swelling. The modes are grouped by frequency, and their Grüneisen parameters are weighted by heat capacity. Those, the thermal pressures and any compliances are at the volume of 0 K with zero-point motion, and the mean coefficient is the thermal pressure over three times the modulus there.", "The values leave out spin–orbit coupling."], "values": {"mean_linear_expansion_at_300_K_1e-6_per_K": 11.3, "expansion_by_axis_at_300_K_1e-6_per_K": {"a": 10.1, "b": 10.1, "c": 13.6}, "thermal_pressure_by_axis_at_300_K_MPa_per_K": {"a": 2.6, "b": 2.6, "c": 2.4}, "compliances_at_0_K_per_TPa": {"S11 + S12": 5.0, "S13": -1.21, "S33": 8.24}, "mean_linear_expansion_by_temperature_1e-6_per_K": {"100 K": 7.6, "200 K": 10.5, "300 K": 11.3, "400 K": 11.6, "500 K": 11.8, "700 K": 12.0, "1000 K": 12.3, "1300 K": 12.5}, "mean_linear_expansion_from_300_to_1000_K_1e-6_per_K": 11.9, "fully_quasi_harmonic_expansion_at_300_K_1e-6_per_K": 11.9, "electrons_part_of_expansion_1e-6_per_K": 0.2, "mean_gruneisen_parameter_at_300_K": 1.49, "mean_frequency_by_third_of_the_modes_cm-1": {"lowest": 94, "middle": 153, "highest": 226}, "gruneisen_parameter_by_third_of_the_modes": {"lowest": 1.1, "middle": 1.8, "highest": 1.6}, "part_of_mean_expansion_by_third_of_the_modes_1e-6_per_K": {"lowest": 2.9, "middle": 4.4, "highest": 3.8}, "thermal_pressure_at_300_K_MPa_per_K": 2.5, "zero_point_swelling_percent_of_volume": 0.41, "volume_at_300_K_Å3_per_atom": 23.67, "density_at_300_K_g_per_cm3": 5.09, "static_bulk_modulus_GPa": 76, "bulk_modulus_at_0_K_GPa": 75, "bulk_modulus_at_300_K_GPa": 73, "heat_capacity_at_constant_pressure_at_300_K_J_per_K_mol_atoms": 24.5, "specific_heat_at_300_K_J_per_g_K": 0.337, "electrons_part_of_heat_capacity_J_per_K_mol_atoms": 0.4, "calculated_wavevectors": [{"at": "M", "percent_of_zone": 50.0, "modes_as_cm-1_and_gruneisen_parameter": [[57, 1.1], [64, 0.4], [69, 0.9], [75, 1.3], [75, 1.1], [83, 0.9], [91, 0.7], [91, 0.8], [93, 1.3], [99, 1.0], [100, 1.2], [102, 1.2], [112, 1.2], [118, 1.9], [123, 1.1], [126, 1.3], [126, 2.1], [130, 2.1], [134, 1.5], [136, 1.2], [138, 1.2], [146, 2.4], [148, 2.4], [155, 2.5], [158, 1.2], [158, 1.4], [159, 1.4], [160, 1.4], [172, 2.05], [176, 1.65], [181, 1.79], [184, 1.53], [185, 1.81], [192, 1.49], [199, 1.86], [202, 1.76], [205, 1.68], [205, 1.59], [207, 1.67], [210, 1.71], [229, 1.71], [237, 1.4], [245, 1.52], [245, 1.54], [249, 1.41], [250, 1.42], [279, 1.43], [279, 1.44]]}, {"at": "L", "percent_of_zone": 50.0, "modes_as_cm-1_and_gruneisen_parameter": [[75, 0.8], [75, 0.8], [80, 0.9], [80, 0.9], [82, 1.2], [82, 1.2], [94, 1.1], [94, 1.1], [98, 1.3], [98, 1.3], [103, 1.3], [103, 1.3], [117, 1.4], [117, 1.4], [119, 1.4], [119, 1.4], [133, 2.2], [133, 2.2], [134, 1.7], [134, 1.7], [137, 2.1], [137, 2.1], [139, 1.7], [139, 1.7], [156, 1.4], [156, 1.4], [158, 1.6], [158, 1.6], [176, 1.91], [176, 1.91], [197, 1.75], [197, 1.75], [197, 1.72], [197, 1.72], [200, 1.72], [200, 1.72], [204, 1.75], [204, 1.75], [228, 1.43], [228, 1.43], [236, 1.47], [236, 1.47], [242, 1.47], [242, 1.47], [248, 1.5], [248, 1.5], [253, 1.47], [253, 1.47]]}]}, "measured": ["Measured: volume 22.85 Å³/atom (diffraction)."], "structure": {"cell": {"a": 8.424, "c": 6.094}, "sites": [["Sc", "4d", "1/3", "2/3", 0], ["Sc", "6g", 0.2372, 0, 0.25], ["Sn", "6g", 0.606, 0, 0.25]], "relaxed_in": "r²SCAN", "starting_structure": "a measured one from the Crystallography Open Database"}, "ground_state": {"method": "r²SCAN", "program": "dft", "energy_above_hull_meV_per_atom": 0, "magnetic_order": "none"}, "notes_on_the_results": {"notes": ["The wavevectors were chosen by the learned potentials PET-OMAD and PET-MAD, which give 10.3 and 10.2 × 10⁻⁶/K for the mean coefficient at 300 K, on structures that the potentials relaxed and DFT didn't. In our tests such a set typically missed a denser one's mean coefficient by 1%, and one time in ten by 4%, and an axis by three times as much.", "No mode at these wavevectors has a negative Grüneisen parameter.", "In DFT the crystal has no imaginary mode at the wavevectors that were calculated for these numbers, near the volume that zero-point motion gives it. The electrons are smeared by 0.25 eV, which can hide an instability that comes from states near the Fermi level. The crystal is stable throughout the zone in the learned potentials PET-OMAD, PET-MAD and PET-OMat, on structures that the potentials relaxed and DFT didn't.", "A separate calculation of its harmonic spectrum, by frozen waves, found no imaginary mode at its own wavevectors."]}, "run_times": {"this_property": ["The learned potential PET-OMAD, relaxation, and quasi-harmonic phonons in supercells (16-atom unit cell): 2.9 min on 4 vCPUs (AMD EPYC).", "The learned potential PET-MAD, relaxation, and quasi-harmonic phonons in supercells (16-atom unit cell): 3.7 min on 4 vCPUs (AMD EPYC).", "The learned potential PET-OMat, relaxation, and quasi-harmonic phonons in supercells (16-atom unit cell): 2.9 min on 4 vCPUs (AMD EPYC).", "r²SCAN single point, 14 runs (16 atoms, 150 k-points): 28 to 40 s each on 4 vCPUs (AMD EPYC), summing to 7.9 min.", "r²SCAN single point, 60 runs (32 atoms): from 39 s to 1.9 min (both of those: 40 k-points) on 16 vCPUs, summing to 50 min.", "Together these used 15 vCPU-hours."]}}